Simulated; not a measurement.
{"formula": "Cs4InBr5", "space_group": "I4", "property": "orbital make-up of the electronic states", "method": {"name": "r²SCAN+rVV10, with Löwdin's projections of the states", "program": "our DFT code", "known_error": "In our tests on 61 crystals, our DFT code and VASP agreed within 0.05 eV on a centre and 1 point on a share nine times in ten, but another choice of orbitals often changes a share by 10 to 60% of itself, and typically moves a centre by 0.1 eV, or by 0.3 for an early metal's d and 0.7 for a metal's p."}, "notes": ["Our DFT code projects the states on free atoms' orbitals, made orthogonal by Löwdin's method, and our own script averages over energy, so counts and shares are approximate.", "A shell's centre is the mean energy of the middle 80% of its filled states, over all its element's atoms, and its marks are the means around their 10% and 90% points. Its count includes its share of the bonds, so a formally empty shell has one too.", "Energies are from the valence-band top, and states are counted down to −17 eV. A shell may have gaps between its marks, so its centre is a mean and needn't be a level. Weight in a distant band can pull a mark far out, and the centre too.", "The shares of the highest filled and the lowest empty state are means over any states that are degenerate with them. Those within 0.3 eV can differ, since a flatter band nearby can outweigh that state.", "The rest of the states lies in shells that aren't named, such as most elements' outer s, or in no orbital, as between the atoms. Most metals' empty p shells aren't projected on, so their neighbours' counts and shares take in part of that weight.", "The empty d shell of Cs isn't projected on, so the other atoms' shares take in part of that weight.", "These states are calculated without spin–orbit coupling, which would split Br 4p, Cs 5p and In 5p.", "The remaining notes are on the crystal's structure and ground state.", "The gap of a halide in r²SCAN+rVV10 is typically 25 to 35% too narrow, by our tests."], "caution": "The crystal's structure or ground state is in some doubt; see the notes after the results.", "values": {"filled_shells": {"Cs 5p": {"electrons_per_atom": 6.0, "centre_eV": -7.62, "lower_mark_eV": -7.8, "upper_mark_eV": -7.5}, "In 5s": {"electrons_per_atom": 1.9, "centre_eV": -2.35, "lower_mark_eV": -4.0, "upper_mark_eV": -0.1}, "In 5p": {"electrons_per_atom": 0.9, "centre_eV": null, "lower_mark_eV": null, "upper_mark_eV": -0.6}, "Br 4p": {"electrons_per_atom": 5.7, "centre_eV": -1.73, "lower_mark_eV": -2.5, "upper_mark_eV": -1.4}}, "shares_within_0.3_eV_of_the_valence_band_top_percent": {"Br 4p": 48, "In 5s": 41, "In 5p": 7, "the rest": 3}, "shares_within_0.3_eV_of_the_conduction_band_bottom_percent": {"In 5p": 58, "Br 4p": 7, "In 5s": 2, "the rest": 32}, "shares_of_the_highest_filled_state_percent": {"Br 4p": 48, "In 5s": 44, "In 5p": 7, "the rest": 1}, "shares_of_the_lowest_empty_state_percent": {"In 5p": 64, "Br 4p": 6, "In 5s": 2, "the rest": 28}}, "structure": {"cell": {"a": 11.077, "c": 7.186}, "sites": [["Cs", "8c", 0.0944, 0.2937, 0], ["In", "2a", 0, 0, 0.541], ["Br", "2a", 0, 0, 0.143], ["Br", "8c", 0.0928, 0.2864, 0.5009]], "relaxed_in": "r²SCAN+rVV10", "starting_structure": "a calculated one from the Alexandria database"}, "ground_state": {"method": "r²SCAN+rVV10", "program": "our DFT code", "energy_above_hull_meV_per_atom": 56, "magnetic_order": "none"}, "notes_on_the_results": {"notes": ["Part of In 5p lies far down, among the s bands, which pull its lower mark down to −14.0 eV, and can pull its centre too, which comes out at −3.42 eV, so neither is given as a value.", "The highest energy at which Cs 5p holds most of the states is −7.46 eV, and the next band begins 3.40 eV above that.", "The remaining notes are on the crystal's structure and ground state.", "The crystal's relaxation moved far from the starting structure."]}, "run_times": {"this_property": ["Our DFT code, r²SCAN+rVV10 single point with density of states (10 atoms, 4×4×4 k-mesh, 9×9×9 k-mesh for the density of states): 45 s on 16 vCPUs (Intel Xeon)."]}}